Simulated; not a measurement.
{"formula": "Sr4LaZn5", "space_group": "P4/mmm", "property": "magnetic ordering temperature, exchange couplings and magnons", "method": {"name": "r²SCAN linear response, with a classical Monte Carlo", "program": "The DFT code and UppASD 6.0.2"}, "notes": ["The spins are turned slightly, with all the electrons free to relax, and the energy is mapped on E = −Σ J e·e over pairs of unit vectors, so a positive J favours parallel spins.", "The Curie–Weiss temperature is much rougher than an ordering temperature, and can have the wrong sign where couplings compete.", "A coupling's neighbours are the number of such pairs that an atom of its first site has, on average."], "caution": "Some of these results are doubtful; see the notes after them.", "structure": {"cell": {"a": 3.856, "c": 19.288}, "sites": [["Sr", "2g", 0, 0, 0.1967], ["Sr", "2g", 0, 0, 0.3988], ["La", "1a", 0, 0, 0], ["Zn", "1d", 0.5, 0.5, 0.5], ["Zn", "2h", 0.5, 0.5, 0.0903], ["Zn", "2h", 0.5, 0.5, 0.2989]], "relaxed_in": "r²SCAN", "starting_structure": "a calculated one from the Alexandria database"}, "values": {"curie_temperature_K": 37, "mean_field_temperature_K": 81, "curie_weiss_temperature_K": 81, "model_keeps_the_order": true, "magnon_bandwidth_meV": 213, "mean_spins_with_what_they_induce_μB": {"La": 0.28}, "chief_couplings": [{"pair": "La–La", "distance_Å": 3.86, "neighbours": 4, "J_meV": 3.21}, {"pair": "La–La", "distance_Å": 5.45, "neighbours": 4, "J_meV": 1.35}, {"pair": "La–La", "distance_Å": 7.71, "neighbours": 4, "J_meV": 0.41}, {"pair": "La–La", "distance_Å": 8.62, "neighbours": 8, "J_meV": 0.29}, {"pair": "La–La", "distance_Å": 19.29, "neighbours": 2, "J_meV": -0.04}]}, "ground_state": {"method": "r²SCAN", "program": "dft", "energy_above_hull_meV_per_atom": null, "magnetic_order": "ferromagnetic", "kind_of_order_is_decided_in_this_method": false}, "notes_on_the_results": {"notes": ["No d or f shell in it has a moment of over 0.25 μB, so the model takes the atoms with the largest moments for its spins. Such moments needn't act as rigid spins, so its temperatures may be far off.", "In this calculation it is a metal.", "All of one atom's couplings add up to: La +21.0 meV. The model fades them out between 12 and 24 Å, and each sum is of the faded ones, though the chief couplings are given whole.", "This order isn't quite stable in the model, but cooling it in UppASD finds nothing that is lower by a thousandth of its energy. But the DFT code, with all the couplings that its k-mesh gives and none faded out, warned that the order is unstable. So it is doubtful that the order holds, though the model keeps it.", "In one direction its order has next to no stiffness, since its layers or chains are hardly coupled or since couplings cancel, and a lone layer or chain of such spins never quite orders. So the Monte Carlo's figure is only an estimate: the temperature at which the order spreads across the finite sample that was simulated, or across one of its layers. Whether and where the real crystal orders would depend on its anisotropy and on quantum fluctuations, which are left out. In at least one direction its spins are joined only by pairs over 18 Å apart, whose couplings the model mostly or wholly fades out, so the metal's own may be stronger.", "The magnons are from linear spin-wave theory without anisotropy, and the long waves depend too much on distant couplings to be settled. The higher magnons would be broadened by the electrons' spin flips. The model holds these small moments at a fixed size, so its magnons may be far off.", "The response is on a k-mesh of 507 points, with a smearing of 0.1 eV.", "Moments this small change their size as they turn, which the model leaves out, so the temperatures may be wrong by a factor of two or more.", "A metal's distant couplings converge slowly. In our test on 142 metals of up to 16 atoms, by the force theorem, a k-mesh 1.5 times as fine, with the couplings faded out by 36 Å, changed the mean-field temperature by a median 1%. It changed those stiffnesses and magnon speeds that we would give as values by a median 3%, and one in ten by over 14%, and it reversed the order's stability against small turns in 9 of the metals.", "The remaining notes are on the crystal's structure and ground state.", "The energy above the hull isn't given, since it didn't pass our checks.", "The magnetic order is undecided, since a rougher run with opposed spins, which are slight within the atomic spheres, ended near or below parallel spins and wasn't followed up. DFT often gives a metal weak moments that the real one lacks, so this one's may not be real."]}, "run_times": {"this_property": ["r²SCAN single point (10 atoms, 50 k-points, spin-polarised, light settings): 12 s on 4 vCPUs (AMD EPYC).", "r²SCAN single point with exchange couplings (10 atoms, 507 k-points, spin-polarised): 9.4 min on 8 vCPUs (Intel Xeon).", "UppASD, classical Heisenberg Monte Carlo temperature scan with the model's ground state and spin waves (1 spin and 105 couplings per cell, supercells of some thousands of spins): 5.0 min on 2 vCPUs (AMD EPYC).", "Together these used 86 vCPU-minutes."]}}